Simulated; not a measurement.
{"formula": "BaMnO3", "space_group": "P6_3/mmc", "property": "altermagnetism and spin splitting", "method": {"name": "r²SCAN+U (U = 1.7 eV on Mn)", "program": "dft", "known_error": "Its classing of a given order agreed with a second analysis for all 137 antiferromagnets in our tests, so it is as sure as the calculated order and structure."}, "notes": ["The remaining notes are on the crystal's structure and ground state.", "In our tests on oxides, the gap in r²SCAN with a U missed measured ones by 0.5 eV on average, and was about as often too wide as too narrow.", "r²SCAN+U can choose the wrong magnetic order, or give one to a crystal that really has none."], "structure": {"cell": {"a": 5.647, "c": 9.227}, "sites": [["Ba", "2a", 0, 0, 0], ["Ba", "2c", "1/3", "2/3", 0.25], ["Mn", "4f", "1/3", "2/3", 0.6124], ["O", "6g", 0.5, 0, 0], ["O", "6h", 0.8118, 0.6236, 0.25]], "relaxed_in": "r²SCAN+U (U = 1.7 eV on Mn)", "starting_structure": "a calculated one from the Materials Project"}, "values": {"is_altermagnet": false, "largest_spin_moment_within_a_sphere_μB": 2.56, "best_other_order_less_best_altermagnet_meV_per_magnetic_atom": -49}, "measured": ["Measured on BaMnO3 (P63cm): ordered moment 1.31 μB (for Mn, at 1.7 K, by neutron diffraction, on a powder)."], "ground_state": {"method": "r²SCAN+U", "program": "dft", "energy_above_hull_meV_per_atom": 10, "magnetic_order": "antiferromagnetic"}, "notes_on_the_results": {"notes": ["In the calculated order, spins are opposed in all of the Mn–Mn pairs at 2.54 Å. The real crystal's pattern can be another.", "It isn't an altermagnet, since an inversion takes one spin's atoms to the other's, which makes the two spins' bands the same at every k-point. Of the orders that were searched, the best altermagnet lies 49 meV per Mn higher. That compares the best order of each sort on the structure and k-points of the search's rougher runs, and so leaves out what each gains by relaxing.", "The remaining notes are on the crystal's structure and ground state.", "The crystal lies 10 meV per atom above another structure of this formula, a measured one (COD 4002228) in space group P6_3/mmc too but with its atoms arranged differently."]}}